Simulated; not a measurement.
{"formula": "MoSeS", "space_group": "P-3m1", "property": "self-trapping of a carrier as a small polaron", "of": {"carrier": "electron"}, "method": {"name": "r²SCAN+rVV10 supercell at one k-point, searched from several distortions in PBEsol, with the carrier's self-interaction avoided by taking its energy from an orbital of the distorted, neutral cell and its forces from a run with a twentieth of it", "program": "VASP 6.6.1, with our DFT code for the permittivities", "known_error": "In 34 cases in oxides and halides, of which only three were free holes, it agreed with measurement on whether a carrier traps itself."}, "notes": ["A starting distortion around a single atom was calculated for Mo, and for no other element."], "caution": "The crystal's structure or ground state is in some doubt; see the notes after the results.", "structure": {"cell": {"a": 3.238, "c": 12.775}, "sites": [["Mo", "2d", "1/3", "2/3", 0.2401], ["Se", "2d", "1/3", "2/3", 0.6276], ["S", "2d", "1/3", "2/3", 0.8791]], "relaxed_in": "r²SCAN+rVV10", "starting_structure": "a calculated one from the Open Quantum Materials Database"}, "values": {"trapping_energy_eV": 0.0}, "ground_state": {"method": "r²SCAN+rVV10", "program": "our DFT code", "energy_above_hull_meV_per_atom": 10, "magnetic_order": "none"}, "notes_on_the_results": {"notes": ["The supercell has 54 atoms, and its images lie 9.7 Å apart. In that cell, at one mean-value k-point, away from Γ, VASP relaxed two starting distortions with PBEsol, in which none bound the electron, and then the likeliest of them with r²SCAN+rVV10. In r²SCAN+rVV10, at that k-point, the undistorted cell's lowest empty orbital is 79% on Mo, 14% on Se and 7% on S, counting only what lies within spheres about the atoms, which would miss much of it if it is s-like.", "No self-trapped electron was found. From the likeliest starting structure it spread too far to count as localised in both functionals, even when the forces that it exerts on the atoms were artificially increased. So the trapping energy is given as 0. A large polaron, wider than the cell, isn't ruled out.", "The remaining notes are on the crystal's structure and ground state.", "At its size, the gap in r²SCAN+rVV10 is typically 20 to 40% too narrow, by our tests, and can be under half the real one."]}, "run_times": {"this_property": ["Our DFT code, r²SCAN single point, 2 runs (6 atoms): 5 s (98 k-points) and 9 s (432 k-points) on 4 vCPUs.", "Our DFT code, r²SCAN single point with band energies, 3 runs (6 atoms, 225 k-points): from 5 s (bands at 21 k-points) to 13 s (bands at 179 k-points) on 4 vCPUs (AMD EPYC), summing to 26 s.", "Our DFT code, r²SCAN DFPT Γ-point phonons, permittivity and Born charges with their ground state (6 atoms, 225 k-points, further k-points of its own for the field's response): 25 s on 16 vCPUs (AMD EPYC)."]}}